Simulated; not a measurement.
{"formula": "Ta3Ge", "space_group": "P4_2/n", "property": "relaxed structure and formation energy", "method": {"name": "r²SCAN", "program": "our DFT code", "known_error": "On alloys and other crystals with few anions or none in our tests, it missed measured formation enthalpies by 0.05 eV per atom and volumes by 1.5% on average. Its competing phases and elements may have used one too. Put on one zero, their energies agreed within 0.13 meV per atom in nine of ten, but about one magnetic run in fifty ended in another state."}, "notes": ["A learned potential took the relaxation's first steps, and DFT finished it. No distortion of lower symmetry was looked for, except any that an order of spins or orbitals brings, so the crystal may be unstable against one.", "The values with spin–orbit coupling rest on a further run, with no atom moved. All the others leave it out. In our tests on six compounds, our DFT code and VASP differed by 0.01 eV per atom on average in the coupling's effect on the formation energy.", "The hull is built from a list of measured and predicted phases of these elements, in the same method. Most of those were relaxed by a learned potential and then loosely by DFT, which in a few left the potential's cell as it was.", "In our tests the cohesive energies of 22 transition metals missed by 0.4 eV per atom on average, and a compound carries its elements' errors in proportion.", "The states at the Fermi level are averaged over about 0.1 eV.", "A label such as Ta1 counts that element's sites, in the structure's order.", "The formation energy is relative to bcc Ta and diamond Ge."], "values": {"formation_energy_eV_per_atom": -0.329, "energy_above_hull_meV_per_atom": 0, "cohesive_energy_eV_per_atom": 7.27, "band_gap_eV": 0.0, "states_at_fermi_level_per_eV_per_atom": 0.47, "unenhanced_sommerfeld_coefficient_mJ_per_K2_per_mol_of_atoms": 1.11, "density_g_per_cm3": 14.81, "volume_Å3_per_atom": 17.25, "magnetic_order": "none", "formation_energy_with_spin_orbit_eV_per_atom": -0.341, "band_gap_with_spin_orbit_eV": 0.0, "states_at_fermi_level_with_spin_orbit_per_eV_per_atom": 0.49, "dimensions_of_bonding": 3, "is_polar": false, "nearest_neighbours_Å": {"Ta–Ge": 2.6}, "neighbours": {"Ta1": "3 Ge (1 at 2.60, 1 at 2.67 and 1 at 2.86 Å) and 11 Ta at 2.88 to 3.61 Å", "Ta2": "4 Ge at 2.61 to 2.70 Å and 11 Ta (8 at 2.88 to 3.20 and 3 at 3.61 to 3.66 Å)", "Ta3": "2 Ge at 2.63 and 2.68 Å and 12 Ta at 2.68 to 3.24 Å", "Ge": "9 Ta at 2.60 to 2.86 Å"}, "shortest_distances_of_other_pairs_Å": {"Ge–Ge": 3.75}, "lowest_mixture_of_other_formulas": [{"formula": "Ta2Ge", "space_group": "Pnma", "share_of_atoms": 0.75, "formation_energy_eV_per_atom": -0.383, "structure_is_from": "OQMD"}, {"formula": "Ta", "space_group": "P-42_1m", "share_of_atoms": 0.25, "formation_energy_eV_per_atom": -0.01, "lies_below_the_elements_reference": true, "structure_is_from": "the Materials Project"}], "energy_above_that_mixture_meV_per_atom": -39}, "measured": ["Measured on GeTa3 (A15 (Cr3Si type), Pm-3n): band gap 0 eV (a metal, no gap).", "Measured on Ta3Ge (phase not stated): band gap 0 eV (a metal, no gap).", "Measured on Ta3Ge (Fe3P type, I-4): density 14.83 g/cm³ (X-ray density, X-ray powder diffraction)."], "structure": {"origin_choice": 2, "cell": {"a": 10.254, "c": 5.249}, "sites": [["Ta", "8g", 0.0375, 0.562, 0.2349], ["Ta", "8g", 0.1007, 0.2323, 0.03], ["Ta", "8g", 0.151, 0.6647, 0.7169], ["Ge", "8g", 0.0463, 0.2213, 0.5336]], "relaxed_in": "r²SCAN", "before_relaxation": {"source": "a calculated one from the Materials Project", "space_group": "P4_2/n", "origin_choice": 2, "cell": {"a": 10.262, "c": 5.254}, "sites": [["Ta", "8g", 0.0374, 0.5623, 0.2346], ["Ta", "8g", 0.1007, 0.2321, 0.0302], ["Ta", "8g", 0.151, 0.6646, 0.7163], ["Ge", "8g", 0.0464, 0.2212, 0.5338]]}}, "notes_on_the_results": {"notes": ["Only estimates put some other structures of this formula higher, so one may still be lower. They rest partly on a stored DFT result in our DFT code's r²SCAN+rVV10, shifted by a fit to the scale of our DFT code's r²SCAN, and partly on a structure that a learned potential relaxed, and DFT didn't. The nearest are in space groups I-4 and Pm-3n, and are estimated to lie about 20 and 135 meV per atom higher.", "The relaxed crystal is itself among the listed phases, one from the Materials Project, and the Materials Project or the COD lists a sample in its space group.", "No lower state came from starting with parallel spins."]}, "run_times": {"relaxation_and_ground_state": ["The learned potential PET-MAD, first guess at the structure, which DFT may not use (32 atoms): 19 s on 4 vCPUs (Intel Xeon).", "Our DFT code, r²SCAN single point, 5 runs (32 atoms): from 10 s (72 k-points, light settings) to 24 s (160 k-points) on 16 vCPUs (AMD EPYC), summing to 91 s.", "Our DFT code, r²SCAN relaxation (32 atoms, 72 k-points, 7 steps): 30 s on 16 vCPUs (AMD EPYC).", "Our DFT code, r²SCAN single point with band energies (32 atoms, 80 k-points, bands at 83 k-points): 40 s on 16 vCPUs (AMD EPYC).", "Our DFT code, r²SCAN single point with density of states (32 atoms, 32 k-points, 256-point k-mesh for the density of states): 19 s on 16 vCPUs (AMD EPYC).", "Our DFT code, r²SCAN+SOC single point with density of states (32 atoms, 32 k-points, 256-point k-mesh for the density of states): 80 s on 16 vCPUs (AMD EPYC).", "Together these used 71 vCPU-minutes."]}}